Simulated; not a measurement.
{"formula": "TlBrF", "space_group": "Pm", "property": "orbital make-up of the electronic states", "method": {"name": "r²SCAN+rVV10, with Löwdin's projections of the states", "program": "our DFT code", "known_error": "In our tests on 61 crystals, our DFT code and VASP agreed within 0.05 eV on a centre and 1 point on a share nine times in ten, but another choice of orbitals often changes a share by 10 to 60% of itself, and typically moves a centre by 0.1 eV, or by 0.3 for an early metal's d and 0.7 for a metal's p."}, "notes": ["Our DFT code projects the states on free atoms' orbitals, made orthogonal by Löwdin's method, and our own script averages over energy, so counts and shares are approximate.", "A shell's centre is the mean energy of the middle 80% of its filled states, over all its element's atoms, and its marks are the means around their 10% and 90% points. Its count includes its share of the bonds, so a formally empty shell has one too.", "What a shell has below the lowest energy that is counted, as in the 2s bands of N, O and F, is left out, so its count can be short.", "Energies are from the valence-band top, and states are counted down to −12 eV, or −17 for Tl 6s. A shell may have gaps between its marks, so its centre is a mean and needn't be a level. Weight in a distant band can pull a mark far out, and the centre too.", "The shares of the highest filled and the lowest empty state are means over any states that are degenerate with them. Those within 0.3 eV can differ, since a flatter band nearby can outweigh that state.", "The rest of the states lies in shells that aren't named, such as most elements' outer s, or in no orbital, as between the atoms.", "These states are calculated without spin–orbit coupling, which would split Br 4p and Tl 6p.", "The remaining notes are on the crystal's structure and ground state.", "The gap of a halide in r²SCAN+rVV10 is typically 25 to 35% too narrow, by our tests."], "values": {"filled_shells": {"Tl 6s": {"electrons_per_atom": 1.4, "centre_eV": -3.71, "lower_mark_eV": -6.2, "upper_mark_eV": -0.5}, "Tl 6p": {"electrons_per_atom": 0.6, "centre_eV": -2.92, "lower_mark_eV": -4.2, "upper_mark_eV": -1.2}, "Br 4p": {"electrons_per_atom": 5.2, "centre_eV": -1.54, "lower_mark_eV": -3.9, "upper_mark_eV": -0.6}, "F 2p": {"electrons_per_atom": 5.6, "centre_eV": -3.08, "lower_mark_eV": -5.0, "upper_mark_eV": -1.7}}, "shares_within_0.3_eV_of_the_valence_band_top_percent": {"Br 4p": 58, "Tl 6s": 31, "F 2p": 8, "Tl 6p": 1, "the rest": 1}, "shares_within_0.3_eV_of_the_conduction_band_bottom_percent": {"Tl 6s": 45, "Br 4p": 31, "F 2p": 12, "Tl 6p": 6, "the rest": 6}, "shares_of_the_highest_filled_state_percent": {"Br 4p": 61, "Tl 6s": 31, "F 2p": 7, "the rest": 1}, "shares_of_the_lowest_empty_state_percent": {"Tl 6s": 49, "Br 4p": 28, "F 2p": 13, "Tl 6p": 4, "the rest": 6}}, "structure": {"cell": {"a": 5.614, "b": 3.854, "c": 6.846, "beta": 95.37}, "sites": [["Tl", "1a", 0, 0, 0], ["Tl", "1b", 0.2975, 0.5, 0.5166], ["Br", "1a", 0.5728, 0, 0.3546], ["Br", "1b", 0.4823, 0.5, 0.88], ["F", "1a", 0.1067, 0, 0.595], ["F", "1b", 0.0533, 0.5, 0.259]], "relaxed_in": "r²SCAN+rVV10", "starting_structure": "a calculated one from the Alexandria database"}, "ground_state": {"method": "r²SCAN+rVV10", "program": "our DFT code", "energy_above_hull_meV_per_atom": 24, "magnetic_order": "none"}, "run_times": {"this_property": ["Our DFT code, r²SCAN+rVV10 single point with density of states (6 atoms, 140 k-points, 1,200-point k-mesh for the density of states): 36 s on 16 vCPUs (Intel Xeon)."]}}